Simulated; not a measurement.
{"formula": "YPu3O8", "space_group": "R-3m", "property": "magnetic ground state among collinear orders", "method": {"name": "r²SCAN+U (U = 1 eV on Pu)", "program": "dft", "known_error": "Our tests don't give its error for the magnetic order of a compound of Np or Pu, and it can choose the wrong order, or give one to a crystal that really has none."}, "notes": ["The moments are spins alone, and a site's is that within a sphere whose radius is about 0.4 of its atom's shortest bond.", "A label such as Pu1 counts that element's sites, in the structure's order.", "The values with spin–orbit coupling rest on a further run, with no atom moved and the spins started along c. All the others leave it out. A small change in an actinide's spin doesn't show that the coupling matters little.", "The polarisation is averaged over about 0.1 eV.", "The moments on plutonium are the spins alone, without the orbital moment, which opposes the spin and is usually as large or larger. The real moments on plutonium, and their order, may be quite different, or they may vanish."], "caution": "Some of these results are doubtful; see the notes after them.", "values": {"magnetic_order": "ferromagnetic", "kind_of_order_is_decided_in_this_method": false, "net_moment_μB_per_formula_unit": 11.0, "magnetisation_T": 0.83, "site_moments_μB": {"Pu1": 3.61, "Pu2": 3.3, "O1": -0.09, "O2": -0.07, "O3": -0.09, "O4": -0.08}, "spin_polarisation_at_fermi_level_percent": 100, "whole_band_gap_of_the_insulating_spin_eV": 3.1, "with_spin_orbit": {"sizes_of_spin_moments_μB": {"Pu": {"from": 3.12, "to": 3.45}}, "net_spin_moment_μB_per_formula_unit": 10.57}, "without_it_on_the_same_k_points": {"sizes_of_spin_moments_μB": {"Pu": {"from": 3.3, "to": 3.61}}, "net_spin_moment_μB_per_formula_unit": 11.0}, "list_of_orders": [{"order": "parallel spins", "energy_meV_per_magnetic_atom": 0}, {"order": "spins opposed in none of the Pu1–Pu2 pairs at 3.79 Å, none of the Pu1–Pu1 pairs at 3.82 Å and all of the Pu2–Pu2 pairs at 6.41 Å", "energy_meV_per_magnetic_atom": 3.4}, {"order": "spins opposed in half of the Pu1–Pu2 pairs at 3.79 Å, none of the Pu1–Pu1 pairs at 3.82 Å and all of the Pu2–Pu2 pairs at 6.41 Å", "energy_meV_per_magnetic_atom": 15.8}, {"order": "spins opposed in all of the Pu1–Pu2 pairs at 3.79 Å, none of the Pu1–Pu1 pairs at 3.82 Å and none of the Pu2–Pu2 pairs at 6.41 Å", "energy_meV_per_magnetic_atom": 24}]}, "structure": {"cell": {"a": 3.826, "c": 36.723}, "sites": [["Y", "3a", 0, 0, 0], ["Pu", "3b", 0, 0, 0.5], ["Pu", "6c", 0, 0, 0.2512], ["O", "6c", 0, 0, 0.0652], ["O", "6c", 0, 0, 0.1878], ["O", "6c", 0, 0, 0.31], ["O", "6c", 0, 0, 0.4371]], "relaxed_in": "r²SCAN+U (U = 1 eV on Pu)", "starting_structure": "a calculated one, made by putting other elements into a structure from the Materials Project or the Crystallography Open Database and relaxing it with the learned potential PET-OMat"}, "ground_state": {"method": "r²SCAN+U", "program": "dft", "energy_above_hull_meV_per_atom": 29}, "notes_on_the_results": {"notes": ["By their coarse meshes of k-points, the list's energies can be several meV off.", "The magnetic order is undecided, since the lowest states are too close to rank with confidence. One of them has opposed spins and no net moment, and the values are for another.", "This is the lowest state found from 19 collinear starts. The list's distances and energies, per Pu, are from rougher runs with fewer k-points, on the structure relaxed from parallel spins. With the two compared states relaxed and with the full k-points, the best other state lies 3.3 meV per Pu higher. The list leaves out further states, from +17.0 up.", "An order of the f orbitals strains the crystal by up to 0.8% and shifts atoms by up to 0.02 Å, which is averaged out in the structure that is given. Before that averaging, Pu1 has 8 O at 2.31 to 2.37 Å; Pu2 has 8 O at 2.16 to 2.36 Å.", "The electrons with a U may settle in several states, and this is the lowest that a search found in this cell. The orbitals with a U have less symmetry than the starting structure, and the atoms were free to follow.", "It is a half-metal, with its gap in the minority spin.", "The crystal comes out as a metal with its U, which suits insulators: a U favours moments, and an order of charges or orbitals that would open a gap can be missed."]}}